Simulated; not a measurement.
{"film": "amorphous In–Ga oxide (In:Ga = 1:5)", "defect": "two H in an oxygen vacancy", "method": "Plane-wave PAW DFT in VASP 6.6.1, with the potentials In_d, Ga_d_GW, Zn, O and H, at 450 eV, in a periodic amorphous cell of about 72 metal atoms, made self-consistent at the one k-point (¼, ¼, ¼). Each run begins with a rough one in PBEsol, which in a charged cell gives a BRMIX warning, as it starts from neutral atoms. Every run is a single point at a structure that r²SCAN relaxed in our DFT code, in a cell that a learned potential had quenched. A defect's structure is a minimum from a search about one site. It needn't be the lowest there, nor its charge the stable one. The cell has one defect for about 100 O, and a uniform background cancels any charge. Its O are matched to the perfect film's by the least movement, which also names any vacant site, and a distance from the defect is from the nearest of that site and its H. r²SCAN and LAK are meta-GGAs, and HSE06 is a screened hybrid. A quadrupole coupling, as NMR sees it, is C_Q = eQV_zz/h, where V_zz is the largest principal value in size of the electric field gradient at the nucleus, with the atoms at rest and no spin. η is that tensor's asymmetry, from 0 to 1, and near 1 the sign of C_Q means little. Q is 2.85783 for ²H, −25.58 for ¹⁷O, 772 for ¹¹⁵In, 107 for ⁷¹Ga and 122 for ⁶⁷Zn, in mb (Pyykkö, Mol. Phys. 116, 1328, 2018), the last good to 8%. The cores are frozen, so their polarisation is left out. The atoms described are any H, any hydroxyl's O, the nearest metal to any H on metal and, where electrons are trapped, the nearby metal or pair of metals whose spheres gain most s electrons in r²SCAN. Beside an H, those must also match the metals that hold the electrons in our DFT code. If that leaves no O or no metal, the most changed one is added, which is that within 4 Å whose 1s level the defect moves most, up or down. In, Ga and Zn count as bonded to O within 2.65, 2.35 and 2.5 Å, and to H within 2.45, 2.2 and 2.25, and H to O within 1.3.", "film's_making": "The film is modelled by 8 cubic, periodic and stoichiometric cells of 180 atoms, with no surface and no hydrogen of their own. A learned potential cooled each from a melt, at 10 K/ps from 1,900 to 700 K, at no pressure. r²SCAN relaxed the cells to zero pressure, though a cube keeps a shear stress of about 1 GPa, and aged them: it put a vacancy (neutral, and +2) or a proton at each O, or a hydride beside each metal atom, relaxed, undid that and relaxed again, and kept any form that was over 0.04 eV lower with no O–O or metal–metal bond. A wider search can still find lower ones. A sputtered or ALD film isn't made so, and its structure may differ.", "known_errors": "Against PySCF's r²SCAN with all electrons in 11 small molecules, the gradients at In, Ga and Zn were on average 10 to 12% too small with the usual potentials, and 2 to 4% with semicore ones, which free the next s and p shells. With either they were about 4% too small at O, and 3% too large at H. In four cells of amorphous InGaZnO₄, semicore potentials raised In's by 10%, Ga's by 9% and Zn's by 4%. No value here is corrected for that. In five defects' cells with the usual potentials, a cutoff of 600 eV or four k-points moved an element's in r²SCAN by under 1% on average. No larger cell was tried, and no second code has repeated a film.", "lab_check": "Against seven measured couplings of Zn, Ga and O in crystalline oxides and hydroxides, r²SCAN's median miss was 20%, which misses our bar of 15%, LAK's 20% and HSE06's 18%. r²SCAN's were 20 to 26% too small at three Ga, 43% at the one Zn, and up to 17% too large at three O. With semicore potentials, which we tried afterwards, its median miss was 18%. We found none at In or H, or in a film.", "series": "Quadrupole couplings: pairs of H in oxygen vacancies in amorphous In–Ga oxide (In:Ga = 1:5)", "cell": {"name": "cell 4, site 140", "atoms_with_no_defect": "In12 Ga60 O108", "side_Å": 13.06, "film's_density_g/cm³": 5.5}, "charge": "+2", "hydrogen_is": "one H on metal and a hydroxyl", "metals_about_the_vacant_site_in_the_perfect_film": "Ga3", "atoms_within_4_Å_of_the_defect_or_described_below,_by_their_numbers_in_this_cell,_xyz_in_Å": "the vacant site: 0.42 0.02 -0.20; H 179: 0.00 0.00 0.00; H 180: -0.18 1.04 -2.60; O 157: -0.82 1.43 -3.21; Ga 15: 0.04 0.61 1.59; Ga 40: -0.74 -1.44 -0.55; O 159: 0.66 -0.84 -2.75; Ga 34: -2.32 0.23 -3.33; O 91: 2.12 1.82 -2.32; In 4: -1.16 3.46 -2.70; Ga 23: 2.28 0.03 -2.68; O 127: 0.65 -2.63 -0.77; Ga 46: 0.42 -0.68 -4.68; O 151: -1.47 -2.13 1.08; O 126: -1.64 0.34 2.28; O 140: 1.25 -0.44 2.52; O 137: 0.23 2.40 1.52; O 164: -2.03 -1.05 -1.80; O 143: -1.85 2.87 -0.75; O 106: -1.55 -0.93 -4.60; O 101: 2.30 0.09 -4.54; O 169: 0.58 4.32 -2.10; O 123: -3.67 0.98 -2.19; Ga 48: 2.06 3.47 -1.37; O 117: 3.56 -0.76 -1.68; O 103: 1.73 2.81 -5.21; Ga 32: 2.96 2.64 -3.87; Ga 29: 2.78 -1.43 2.34; O 121: -3.32 1.35 -4.65; Ga 54: -1.92 -1.50 2.88; O 95: -0.99 3.78 -5.15; O 96: -0.02 0.12 -6.32; Ga 59: 0.93 -2.79 -2.80; Ga 44: 1.27 -3.68 0.60; Ga 17: -3.47 2.02 -0.67; O 131: 3.88 -1.59 0.87", "about_this_form": ["A wider search in r²SCAN has since found a lower form at this site and charge.", "The perfect film here is a lower form of the cell, to which the search for this defect led."], "nuclei": [{"nucleus": "²H of atom 179", "is": "an H on metal", "neighbours_(and_how_many_O_each_metal_has)": "Ga at 1.71 Å (3 O), Ga at 1.71 Å (3 O); nearest O at 2.81 and 2.81 Å", "C_Q_MHz": {"r²SCAN": 0.072, "LAK": 0.075, "HSE06": 0.075}, "η": {"r²SCAN": 0.34, "LAK": 0.34, "HSE06": 0.34}}, {"nucleus": "²H of atom 180", "is": "a hydroxyl's H", "neighbours_(and_how_many_O_each_metal_has)": "nearest O at 0.968 and 2.07 Å; its O has Ga at 1.92 Å (5 O), In at 2.12 Å (5 O)", "C_Q_MHz": {"r²SCAN": 0.289, "LAK": 0.289, "HSE06": 0.291}, "η": {"r²SCAN": 0.04, "LAK": 0.03, "HSE06": 0.03}}, {"nucleus": "¹⁷O of atom 157", "is": "a hydroxyl's O", "neighbours_(and_how_many_O_each_metal_has)": "Ga at 1.92 Å (5 O), In at 2.12 Å (5 O); H at 0.968 Å", "from_the_defect_Å": 0.97, "in_the_perfect_film": "Ga at 1.85 Å (5 O), In at 2.06 Å (5 O), Ga at 2.34 Å (6 O)", "moved_from_there_Å": 0.35, "in_the_perfect_film_in_r²SCAN": {"C_Q_MHz": 5.58, "η": 0.42}, "C_Q_MHz": {"r²SCAN": -5.88, "LAK": -6.11, "HSE06": -5.89}, "η": {"r²SCAN": 0.93, "LAK": 0.82, "HSE06": 0.98}}, {"nucleus": "⁷¹Ga of atom 15", "is": "the nearest metal to an H on metal", "neighbours": "O at 1.80, 1.83 and 1.85 Å; H at 1.71 Å; nearest metal Ga at 3.04 Å", "from_the_defect_Å": 1.71, "in_the_perfect_film": "O at 1.80, 1.86, 1.87 and 1.87 Å; nearest metal Ga at 3.06 Å", "moved_from_there_Å": 0.15, "in_the_perfect_film_in_r²SCAN": {"C_Q_MHz": 14.1, "η": 0.83}, "C_Q_MHz": {"r²SCAN": 20.0, "LAK": 20.1, "HSE06": 21.1}, "η": {"r²SCAN": 0.56, "LAK": 0.56, "HSE06": 0.57}}], "other_atoms_within_4_Å": {"columns": "the atom (and its neighbours), its distance from the defect in Å, C_Q in MHz in the perfect film in r²SCAN, the same here in r²SCAN, LAK and HSE06, and η here in r²SCAN", "rows": ["Ga 40 (3 O and 1 H, was 4 O) 1.71 -20.7 -21.0 -21.1 -22.1 0.62", "O 159 (Ga3) 2.07 4.18 2.56 2.44 2.60 0.67", "Ga 34 (5 O) 2.40 12.5 -19.9 -20.2 -20.6 0.62", "O 91 (Ga3) 2.44 6.37 5.56 5.18 5.76 0.52", "In 4 (5 O) 2.61 150 -232 -231 -247 0.18", "Ga 23 (4 O) 2.66 -15.5 16.3 16.3 16.9 0.75", "O 127 (Ga3) 2.72 5.85 5.95 5.55 6.19 0.46", "Ga 46 (5 O, was 6 O) 2.77 -18.4 -15.5 -15.8 -16.0 0.12", "O 151 (Ga3) 2.81 6.20 6.10 5.79 6.27 0.32", "O 126 (Ga3) 2.83 3.91 3.82 3.57 3.94 0.58", "O 140 (InGa2) 2.85 6.75 7.00 6.66 7.17 0.57", "O 137 (InGa2) 2.85 5.16 4.84 4.57 4.94 0.85", "O 164 (Ga3) 2.91 7.04 7.23 6.85 7.43 0.62", "O 143 (In2Ga) 3.09 5.56 5.14 4.65 5.45 0.35", "O 106 (Ga4) 3.13 -2.17 -2.25 -2.14 -2.35 0.57", "O 101 (Ga3) 3.29 5.55 5.17 4.91 5.30 0.60", "O 169 (InGa2) 3.40 6.23 6.49 6.06 6.72 0.27", "O 123 (Ga3) 3.52 4.21 4.25 3.97 4.42 0.44", "Ga 48 (4 O) 3.52 18.7 -18.8 -18.8 -19.5 1.00", "O 117 (Ga3) 3.56 6.86 6.25 5.83 6.46 0.29", "O 103 (InGa2) 3.69 5.60 6.38 6.04 6.58 0.58", "Ga 32 (4 O) 3.74 -16.7 32.0 32.1 33.1 0.55", "Ga 29 (4 O) 3.76 -20.1 -18.4 -18.2 -18.9 0.99", "O 121 (Ga3) 3.77 4.31 4.28 4.00 4.47 0.35", "Ga 54 (5 O) 3.78 11.9 10.9 10.8 11.1 0.27", "O 95 (In2Ga2) 3.83 1.84 1.90 1.76 2.01 0.41", "O 96 (In2Ga2) 3.84 -2.27 2.73 2.62 2.79 0.42", "Ga 59 (5 O) 3.87 -28.5 -31.4 -31.5 -32.8 0.30", "Ga 44 (4 O) 3.88 27.0 22.8 22.7 23.4 0.35", "Ga 17 (4 O) 3.94 -15.5 -15.0 -15.0 -15.7 0.12", "O 131 (Ga3) 3.97 7.07 6.91 6.53 7.09 0.18"]}, "run_times": ["r²SCAN ground state, with core levels and field gradients, in VASP, 2 runs (180 to 181 atoms): 577 to 1,061 s each on 16 vCPUs (AMD EPYC, Intel Xeon).", "LAK ground state, with core levels and field gradients, in VASP (181 atoms): 750 s on 16 vCPUs (AMD EPYC).", "HSE06 ground state, with core levels and field gradients, in VASP (181 atoms): 4,333 s on 16 vCPUs (Intel Xeon)."]}